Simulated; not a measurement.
{"formula": "Th2GeSe", "space_group": "R-3m", "property": "Bader charges", "method": {"name": "r²SCAN+rVV10, with Bader's analysis of the density", "program": "our DFT code", "known_error": "In our tests on over 100 crystals, our DFT code's and VASP's mean charges of an element differed by 0.01 e in the median, and by about 0.3 e at most, in perchlorates, where our DFT code's match a calculation with all the electrons."}, "notes": ["A Bader charge is not an oxidation state: in a salt it's usually smaller, and in an alloy it also counts how the atoms share the space.", "Our own script averages the atoms' charges, and gives any maximum of the density on a bond between two like atoms of a non-metal or metalloid to those atoms.", "Electrons between the atoms, as in an electride, count as an atom's unless the density has a maximum there.", "The values leave out spin–orbit coupling."], "values": {"mean_charges_e": {"Th": 1.74, "Ge": -1.97, "Se": -1.51}, "mean_basin_volumes_Å3": {"Th": 24.4, "Ge": 30.2, "Se": 29.6}}, "structure": {"cell": {"a": 4.272, "c": 20.651}, "sites": [["Th", "6c", 0, 0, 0.2538], ["Ge", "3a", 0, 0, 0], ["Se", "3b", 0, 0, 0.5]], "relaxed_in": "r²SCAN+rVV10", "starting_structure": "a calculated one from the Alexandria database"}, "ground_state": {"method": "r²SCAN+rVV10", "program": "our DFT code", "energy_above_hull_meV_per_atom": 0, "magnetic_order": "none"}, "run_times": {"this_property": ["Our DFT code, r²SCAN+rVV10 single point with Bader charges (4 atoms, 2,048 k-points): 14 s on 4 vCPUs (AMD EPYC)."]}}